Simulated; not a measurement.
{"formula": "MgAg3In3", "space_group": "R-3", "property": "relaxed structure and formation energy", "method": {"name": "r²SCAN", "program": "dft", "known_error": "On alloys and other crystals with few anions or none in our tests, it missed measured formation enthalpies by 0.05 eV per atom and volumes by 1.5% on average. Its competing phases and elements may have used any of our builds. Put on one zero, their energies agreed within 0.13 meV per atom in nine of ten, but about one magnetic run in fifty ended in another state."}, "notes": ["A learned potential took the relaxation's first steps, and DFT finished it. No distortion of lower symmetry was looked for, except any that an order of spins or orbitals brings, so the crystal may be unstable against one.", "The hull is built from a list of measured and predicted phases of these elements, in the same method. Most of those were relaxed by a learned potential and then loosely by DFT, which in a few left the potential's cell as it was.", "In our tests the cohesive energies of 22 transition metals missed by 0.4 eV per atom on average, and a compound carries its elements' errors in proportion.", "The states at the Fermi level are averaged over about 0.1 eV.", "The formation energy is relative to hcp Mg, fcc Ag and tetragonal In.", "Our list of phases has no other structure of this formula, so none was compared."], "values": {"formation_energy_eV_per_atom": -0.093, "energy_above_hull_meV_per_atom": 26, "cohesive_energy_eV_per_atom": 2.59, "band_gap_eV": 0.0, "states_at_fermi_level_per_eV_per_atom": 0.24, "unenhanced_sommerfeld_coefficient_mJ_per_K2_per_mol_of_atoms": 0.57, "density_g_per_cm3": 7.4, "volume_Å3_per_atom": 22.2, "magnetic_order": "none", "dimensions_of_bonding": 3, "is_polar": false, "nearest_neighbours_Å": {"Ag–In": 2.77, "Mg–Ag": 2.83}, "neighbours": {"Mg": "6 Ag at 2.83 Å and 6 In (3 at 3.35 and 3 at 3.37 Å)", "Ag": "5 In at 2.77 to 3.06 Å, 2 Mg at 2.83 Å and 3 Ag (2 at 3.00 and 1 at 3.25 Å)", "In": "5 Ag at 2.77 to 3.06 Å, 3 In at 3.09 Å and 2 Mg at 3.35 and 3.37 Å"}, "lowest_mixture_of_other_formulas": [{"formula": "MgAg2In", "space_group": "Fm-3m", "share_of_atoms": 0.571, "formation_energy_eV_per_atom": -0.159, "structure_is_from": "the Materials Project"}, {"formula": "AgIn2", "space_group": "Fm-3m", "share_of_atoms": 0.429, "formation_energy_eV_per_atom": -0.066, "structure_is_by_analogy": true}], "energy_above_that_mixture_meV_per_atom": 26}, "structure": {"cell": {"a": 8.037, "c": 16.669}, "sites": [["Mg", "6c", 0, 0, 0.1686], ["Ag", "18f", 0.0012, 0.322, 0.5456], ["In", "18f", -0.0014, 0.3351, 0.7127]], "relaxed_in": "r²SCAN", "before_relaxation": {"source": "a calculated one from the Alexandria database", "space_group": "R-3", "cell": {"a": 8.1, "c": 16.937}, "sites": [["Mg", "6c", 0, 0, 0.1688], ["Ag", "18f", 0.0012, 0.3205, 0.5455], ["In", "18f", 0.0002, 0.3357, 0.7126]]}}, "notes_on_the_results": {"notes": ["The AgIn₂ in the mixture lies 19 meV per atom below a measured form, which is in space group I4/mcm (COD 1509415).", "The relaxed crystal is itself among the listed phases, one from Alexandria.", "No lower state came from starting with parallel spins."]}, "run_times": {"relaxation_and_ground_state": ["The learned potential PET-MAD, first guess at the structure, which DFT may not use (14 atoms): 11 s on 4 vCPUs (AMD EPYC).", "r²SCAN single point, 5 runs (14 atoms): from 14 s (5×5×5 k-mesh, light settings) to 37 s (324 k-points) on 4 vCPUs (Intel Xeon), summing to 2.2 min.", "r²SCAN relaxation (14 atoms, 5×5×5 k-mesh, 5 steps): 9 s on 16 vCPUs (AMD EPYC).", "r²SCAN relaxation (14 atoms, 324 k-points, 5 steps): 59 s on 4 vCPUs (Intel Xeon 6975P-C).", "r²SCAN single point with band energies (14 atoms, 162 k-points, bands at 112 k-points): 37 s on 4 vCPUs (AMD EPYC 9R45).", "Together these used 18 vCPU-minutes."]}}